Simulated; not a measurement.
{"film": "amorphous InGaZnO₄ (cooled at 3 K/ps)", "defect": "an oxygen vacancy", "method": "Plane-wave PAW DFT in VASP 6.6.1, with the potentials In_d, Ga_d_GW, Zn, O and H, at 450 eV, in a periodic amorphous cell of about 72 metal atoms, made self-consistent at the one k-point (¼, ¼, ¼). Each run begins with a rough one in PBEsol, which in a charged cell gives a BRMIX warning, as it starts from neutral atoms. Every run is a single point at a structure that r²SCAN relaxed in our DFT code, in a cell that a learned potential had quenched. A defect's structure is a minimum from a search about one site. It needn't be the lowest there, nor its charge the stable one. The cell has one defect for about 100 O, and a uniform background cancels any charge. Its O are matched to the perfect film's by the least movement, which also names any vacant site, and a distance from the defect is from the nearest of that site and its H. The O K edge is the absorption of X-rays by one O's 1s electron, in the dipole approximation, as the mean of three polarisations. The cell is made self-consistent, without spin, with a whole 1s electron or half of one taken from that O and from the cell, in the meta-GGA r²SCAN or LAK. With that density held, the empty levels are found at four special k-points. A line's energy is its level, plus the cost in total energy of the whole hole in the same functional, plus one constant for each method, which puts crystalline ZnO's highest peak at 537.6 eV, the median of seven published spectra, which span 1.1 eV. Lines are Gaussians, 1 eV wide at half height, and there are no vibrations or excitations of a second electron. Everything is for 528 to 548 eV. The edge is where the cross-section first reaches 0.25 Mb, the mean energy is weighted by it, and a peak is a maximum that stands out by 3% of the highest. An initial-state shift is the depth of r²SCAN's 1s level with no hole, less the mean in the perfect cell. For that, the levels of the half of the atoms that lie furthest from the defect are aligned with the perfect cell's. The O is the hydroxyl's, or at a vacancy the one within 4 Å whose level the vacancy changes most, up or down. It's compared with the O at the same site of the perfect film. A film's spectrum would be the mean over all its O. In, Ga and Zn count as bonded to O within 2.65, 2.35 and 2.5 Å, and to H within 2.45, 2.2 and 2.25, and H to O within 1.3.", "film's_making": "The film is modelled by 8 cubic, periodic and stoichiometric cells of 168 atoms, with no surface and no hydrogen of their own. A learned potential cooled each from a melt, at 3 K/ps from 1,900 to 700 K, at no pressure. r²SCAN relaxed the cells to zero pressure, though a cube keeps a shear stress of about 1 GPa, and aged them: it put a vacancy (neutral, and +2) or a proton at each O, or a hydride beside each metal atom, relaxed, undid that and relaxed again, and kept any form that was over 0.04 eV lower with no O–O or metal–metal bond. A wider search can still find lower ones. A sputtered or ALD film isn't made so, and its structure may differ.", "known_errors": "At three sites in r²SCAN with a whole hole, a 3×3×3 mesh in place of the four k-points changed the cross-section by 1% on average, and moved the edge and peaks by at most 0.1 eV, though a faint peak can come or go. No larger cell was tried, and no second code has repeated a spectrum.", "lab_check": "Six measured peaks of crystalline β-Ga₂O₃, In₂O₃ and Mg(OH)₂ were compared with our nearest ones. On the scale that we had fixed beforehand, from the highest peaks of ZnO and MgO, r²SCAN's with a whole hole were 1.0 eV off on average, or 30% of the peaks' spacing, which misses our bar of 15%. That matched different peaks of MgO, so after seeing the spectra we set the scale here on ZnO alone. On it the miss is 0.5 eV (15%) with a whole hole in either functional, which is no fresh test. Half a hole does as well on the oxides, but gives no separate first peak in the hydroxide. The heights weren't checked, and we found no measured spectrum of a film like these or of a defect.", "series": "O K edges: oxygen vacancies in amorphous InGaZnO₄ (cooled at 3 K/ps)", "cell": {"name": "cell 4, site 108", "atoms_with_no_defect": "In24 Ga24 Zn24 O96", "side_Å": 12.76, "film's_density_g/cm³": 5.88}, "charge": "0", "metals_about_the_vacant_site_in_the_perfect_film": "GaZn3", "atoms_within_4_Å_of_the_defect_or_described_below,_by_their_numbers_in_this_cell,_xyz_in_Å": "the vacant site: 0.00 0.00 0.00; Ga 37: -0.43 0.34 1.53; Zn 69: -0.59 -1.28 -1.07; Zn 50: 1.49 -1.02 0.23; O 75: 1.96 -0.93 -1.70; O 85: -1.29 -1.22 2.26; O 123: -2.17 1.70 -1.17; O 136: -1.77 1.53 2.05; Zn 67: -0.75 1.82 -2.41; O 143: 0.73 0.89 2.91; O 121: 1.16 2.09 -2.06; O 166: -0.92 -0.23 -3.02; O 97: -2.55 -1.57 -1.16; O 72: 1.21 -2.94 0.86; O 78: 2.78 -0.84 1.69; Ga 35: -3.30 0.25 -0.94; O 157: 0.11 -2.94 -1.81; O 105: 3.13 1.43 -0.56; Zn 70: 0.04 -2.67 2.36; Ga 25: 2.50 0.73 -2.44; In 17: 1.99 3.18 -0.38; O 145: 0.58 3.58 1.07; Zn 68: -3.18 -1.32 1.76; Zn 52: 3.62 0.83 1.30", "O": "atom 166", "is": "the most changed O within 4 Å", "neighbours_(and_how_many_O_each_metal_has)": "Ga at 1.87 Å (4 O), Ga at 1.91 Å (5 O), Zn at 2.15 Å (4 O), Zn at 2.24 Å (3 O)", "from_the_defect_Å": 3.17, "in_the_perfect_film": "Ga at 1.84 Å (4 O), Ga at 1.85 Å (5 O), Zn at 2.04 Å (4 O)", "moved_from_there_Å": 0.08, "initial-state_shift_in_r²SCAN_eV": 1.03, "of_which_the_change_from_the_perfect_film_eV": 0.54, "absorption_in_the_perfect_film": {"cross-section_in_Mb_at_every_0.5_eV_from_528_eV": {"r²SCAN, whole hole": "0.00 0.00 0.00 0.00 0.00 0.00 0.00 0.02 0.06 0.13 0.25 0.41 0.69 1.11 1.38 1.39 1.22 1.10 1.24 1.19 0.90 0.68 0.62 0.56 0.45 0.39 0.38 0.36 0.32 0.26 0.25 0.28 0.28 0.24 0.23 0.24 0.26 0.28 0.32 0.36 0.36", "r²SCAN, half a hole": "0.00 0.00 0.00 0.00 0.00 0.00 0.01 0.03 0.07 0.14 0.21 0.32 0.54 0.80 1.03 1.16 1.14 1.30 1.64 1.62 1.30 1.09 0.95 0.78 0.67 0.62 0.58 0.51 0.40 0.35 0.37 0.37 0.31 0.28 0.28 0.28 0.30 0.34 0.37 0.37 0.37", "LAK, whole hole": "0.00 0.00 0.00 0.00 0.00 0.00 0.00 0.02 0.06 0.13 0.26 0.41 0.69 1.12 1.38 1.37 1.22 1.10 1.17 1.11 0.84 0.64 0.59 0.54 0.44 0.39 0.38 0.35 0.31 0.26 0.25 0.28 0.28 0.25 0.24 0.24 0.25 0.27 0.30 0.34 0.35"}, "peaks_in_eV_(and_Mb)": {"r²SCAN, whole hole": "535.3 (1.40), 537.2 (1.27)", "r²SCAN, half a hole": "537.2 (1.70)", "LAK, whole hole": "535.2 (1.39), 537.1 (1.18)"}, "edge_eV": {"r²SCAN, whole hole": 532.99, "r²SCAN, half a hole": 533.24, "LAK, whole hole": 532.98}, "mean_energy_eV": {"r²SCAN, whole hole": 538.35, "r²SCAN, half a hole": 538.79, "LAK, whole hole": 538.32}}, "absorption_with_the_defect": {"cross-section_in_Mb_at_every_0.5_eV_from_528_eV": {"r²SCAN, whole hole": "0.00 0.00 0.00 0.00 0.00 0.00 0.00 0.01 0.05 0.11 0.24 0.56 0.92 1.23 1.42 1.40 1.22 0.97 0.95 1.04 1.00 0.80 0.64 0.57 0.54 0.45 0.38 0.34 0.31 0.27 0.26 0.31 0.35 0.32 0.27 0.25 0.26 0.28 0.31 0.34 0.34", "r²SCAN, half a hole": "0.00 0.00 0.00 0.00 0.00 0.00 0.01 0.03 0.07 0.14 0.30 0.48 0.66 0.95 1.20 1.38 1.29 1.14 1.28 1.47 1.33 1.08 0.95 0.87 0.74 0.64 0.55 0.48 0.38 0.33 0.39 0.44 0.42 0.35 0.31 0.30 0.31 0.34 0.38 0.36 0.34", "LAK, whole hole": "0.00 0.00 0.00 0.00 0.00 0.00 0.00 0.01 0.05 0.11 0.27 0.60 0.93 1.22 1.36 1.33 1.17 0.94 0.90 0.97 0.96 0.78 0.62 0.55 0.52 0.44 0.37 0.34 0.31 0.26 0.25 0.30 0.34 0.32 0.27 0.24 0.25 0.27 0.30 0.33 0.33"}, "peaks_in_eV_(and_Mb)": {"r²SCAN, whole hole": "535.2 (1.43), 537.6 (1.05), 544.0 (0.35)", "r²SCAN, half a hole": "535.6 (1.39), 537.5 (1.47), 543.6 (0.44)", "LAK, whole hole": "535.1 (1.36), 537.7 (0.99), 544.1 (0.34)"}, "edge_eV": {"r²SCAN, whole hole": 533.02, "r²SCAN, half a hole": 532.88, "LAK, whole hole": 532.97}, "mean_energy_eV": {"r²SCAN, whole hole": 538.34, "r²SCAN, half a hole": 538.71, "LAK, whole hole": 538.32}}, "change_from_the_perfect_film_eV": {"edge": {"r²SCAN, whole hole": 0.02, "r²SCAN, half a hole": -0.36, "LAK, whole hole": -0.01}, "mean energy": {"r²SCAN, whole hole": -0.01, "r²SCAN, half a hole": -0.08, "LAK, whole hole": 0.0}}, "run_times": ["r²SCAN ground state, with core levels and field gradients, in VASP, 2 runs (167 to 168 atoms): 888 to 926 s each on 16 vCPUs (AMD EPYC).", "r²SCAN single point with a core hole, and its absorption at that density, in VASP, 2 runs (167 to 168 atoms): 1,512 to 2,298 s each on 16 vCPUs (AMD EPYC).", "r²SCAN single point with half a core hole, and its absorption at that density, in VASP, 2 runs (167 to 168 atoms): 1,589 to 1,751 s each on 16 vCPUs (Intel Xeon).", "LAK single point with a core hole, and its absorption at that density, in VASP, 2 runs (167 to 168 atoms): 1,983 to 2,513 s each on 16 vCPUs (AMD EPYC, Intel Xeon).", "LAK ground state, with core levels and field gradients, in VASP, 2 runs (167 to 168 atoms): 609 to 758 s each on 16 vCPUs (Intel Xeon)."]}